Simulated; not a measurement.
{"fragment": "H", "formula": "H", "covered_by": "Cl*, 14 in the cell, or 10.0 a nm²", "face": "Al₃Ti(110)", "about": "Part of a network of reactions for the thermal atomic layer deposition of Al3Ti on itself. The slab was cut from the crystal at rev-vdW-DF2's lattice (a = 3.833, c = 8.610 Å), and is 8.1 Å thick, with its lowest 57% of atoms held and Al outermost. In rev-vdW-DF2 it had the lowest surface energy of 23 endings of 9 low-index faces that aren't polar, each in its smallest cell, at chemical potentials midway between those of the film's equilibria with its two neighbouring solids. In rev-vdW-DF2's tests of this slab with Cl, CO and an adatom, a finer k-mesh than the energies' moved an energy of adsorption by up to 0.03 eV (1.9%), a wider cell (where the site was the same) by 0.007 eV (0.5%), and more held layers by 0.07 eV (4.5%), where the percentages are of those energies' mean size.", "method": "Plane-wave PAW DFT in our DFT code. rev-vdW-DF2 made the structures and vibrations, from starts that learned potentials proposed, and r²SCAN+rVV10, optB88-vdW and RPBE are single points on those structures. optB88-vdW is close kin to rev-vdW-DF2, so their agreement shows little. RPBE has no dispersion, so it binds large fragments too weakly, to the slab and to each other. A star marks what is adsorbed. Energies are electronic, with no zero-point energy unless they say so. PET-MAD ran with D3 dispersion. The slab is Al66Ti18, with its lowest 48 atoms held, in a cell of 1.40 nm² by 25 Å, with a dipole correction. Its k-mesh is 2×2 shifted for structures and 3×3 shifted for energies, which are extrapolated from a Gaussian smearing of 0.2 eV. Each energy had a search for lower electronic states. rev-vdW-DF2's also tested for a magnet, and the other methods have spin only where it found one. In a bond or a structure the slab's atoms are marked (s) and the layer's (l), and z is from the slab's highest atom under the layer alone. Atoms count as bonded within 1.22 times the sum of their covalent radii plus 0.1 Å, and hollows of different stacking aren't told apart. Wavenumbers are with the slab held still, so by the reduced mass the stretch of a bond to one of its atoms is too low, by up to about half where that atom is much the lighter. The layer is held still too, so the stretch of a heavy atom's bond to one of its light atoms can be several times too low. The layer's copies are spectators, and whatever the equation names is added to them. Every structure has that same count, which stay whole on the slab but are arranged anew, and its energy is taken against the layer alone, as its own search arranged it, which needn't be the lowest way. What is added can squeeze the spectators into the rest of a small cell, which can cost more than on a wide face at this coverage. Only a metal atom that is added, bare or in a complex, may bond to spectators, and not if one of its ligands is their like. Any other bond to one counts as another species, and so as another step. Whether such a layer would form, or last at a process's temperature, isn't tested here.", "the_layer_alone_in_rev-vdW-DF2": {"copies_by_their_bonds": {"Cl to 2 Al": 10, "Cl to 2 Al and 1 Ti": 4}, "it_rebuilds_the_face": "It moves atoms of the slab by up to about 1.5 Å."}, "known_errors": ["Against 9 binding energies of H, O and small molecules on Ru, Rh and Ir, derived from measurements, the mean absolute error was 0.33 eV (29% of the mean size) in rev-vdW-DF2, 0.49 (43%) in r²SCAN+rVV10, 0.33 (29%) in optB88-vdW and 0.29 (25%) in RPBE. In rev-vdW-DF2, all of them were too strong. RPBE's error is mostly that of NH₃ and two alkanes, which it binds too weakly or not at all. In rev-vdW-DF2, 7 differences between them of over 0.2 eV (0.61 on average) were 25% off, and 100% had the right sign. So rev-vdW-DF2 missed our pass mark (0.2 eV and 25%, with differences under 50% off and 85% right in sign). Trends between faces are barely tested. No measured case had a halogen, a precursor or a large ligand, or was on Mo or a compound.", "That check is of clean faces. Among spectators only two values were checked, water's binding among O on Ru and CO's barrier to burning among O on Rh (with 0.44 of a layer, against the measured 0.5), and the mean absolute error was 0.18 eV (20% of the mean size) in rev-vdW-DF2, 0.33 (37%) in r²SCAN+rVV10, 0.18 (21%) in optB88-vdW and 0.27 (30%) in RPBE. These are too few for a pass.", "A lower arrangement may exist. A fragment that is no step's reactant has seldom had such a start.", "Of 161 random states and tops on covered faces, a search twice as long from another seed found one lower by over 0.1 eV for 29 (18%), by 1.12 eV at most, and only a higher one for 25. It found one for 1 of the 2 that had none.", "In 14 random cases with no spin in the narrower cells, VASP's r²SCAN+rVV10 gave the saddles' heights over their two ends within 0.008 eV of this program's on average (1.0% of their mean size), and 0.04 eV at worst."], "search": "The learned potential PET-MAD relaxed 124 starts, and then 64 changes to the lowest. Some were set aside, as one of the slab's atoms left its site (12 starts); a spectator rose out of contact with the slab (9 starts). Another learned potential relaxed the lowest again. DFT relaxed 5 of the proposed structures.", "reaction": "0.5 H2(g) → H*", "its_energy_eV": {"covered": {"rev-vdW-DF2": -0.43, "r²SCAN+rVV10": -0.52, "optB88-vdW": -0.44, "RPBE": -0.25, "range": "0.27 eV, 66% of their mean size (0.09 eV without RPBE)", "signs": "agree"}, "clean": {"rev-vdW-DF2": -0.15, "r²SCAN+rVV10": -0.18, "optB88-vdW": -0.14, "RPBE": 0.01}}, "rise_from_the_clean_face_eV": {"rev-vdW-DF2": -0.28, "r²SCAN+rVV10": -0.33, "optB88-vdW": -0.3, "RPBE": -0.26, "range": "0.07 eV, 24% of their mean size (0.05 eV without RPBE)", "signs": "agree"}, "in_rev-vdW-DF2": {"bonded": "H to 2 Al and 1 Ti", "bonded_on_the_clean_face": "H to 2 Al and 1 Ti", "bonds_to_the_slab_Å": {"H1–Al(s)": [1.82, 1.83], "H1–Ti(s)": [1.83]}, "bader_charge_e": -0.84, "work_function_eV": {"the_layer_alone": 5.12, "with_it": 5.14}, "wavenumbers_cm-1": "866 912 1530", "to_the_nearest_spectators_Å": ["H1–Cl(l) 2.55", "H1–Cl(l) 2.62", "H1–Cl(l) 3.15"], "structure_Å": "H1 0.00 0.00 -0.64; Ti(s) 0.05 1.00 -2.17; Al(s) -1.37 -1.21 -0.66; Al(s) 1.47 -1.07 -0.67; Cl(l) 0.06 2.49 -0.12; Cl(l) 0.09 -2.04 1.00; Cl(l) -2.66 -0.23 1.04"}, "notes_on_the_results": {"doubts": ["H*, with the layer, moves an atom of the slab by about 1.53 Å, so it doesn't simply lie on the face as that was cut.", "In rev-vdW-DF2 2 of 5 starts of H* didn't stay as they were. The lowest of those moved an atom of the surface by 2.3 Å, 0.02 eV above the given state."]}, "run_times": ["a search for a fragment's layers with the learned potential PET-MAD (108 atoms): 3,457 s on 16 vCPUs (AMD EPYC).", "anneals by molecular dynamics, and relaxations with a learned potential, and not DFT (98 atoms): 117 s on one shared H100.", "relaxations with a learned potential, and not DFT, 2 runs (98 to 99 atoms): 1 to 2 s each on one shared H100.", "rev-vdW-DF2 relaxation of a slab in our DFT code, 8 runs (98 to 99 atoms): 77 to 214 s each on 16 vCPUs (AMD EPYC, Intel Xeon).", "rev-vdW-DF2 single point on a slab in our DFT code, with a search for lower electronic states, 3 runs (98 to 99 atoms): 66 to 714 s each on 16 vCPUs (AMD EPYC, Intel Xeon).", "a search for a fragment's poses with the learned potential PET-MAD (85 atoms): 64 s on 16 vCPUs (Intel Xeon).", "a search for a fragment's poses among spectators with the learned potential PET-MAD (99 atoms): 616 s on 16 vCPUs (AMD EPYC).", "r²SCAN+rVV10 single point on a slab in our DFT code, with a search for lower electronic states, 2 runs (98 to 99 atoms): 103 to 144 s each on 16 vCPUs (AMD EPYC).", "optB88-vdW single point on a slab in our DFT code, with a search for lower electronic states, 2 runs (98 to 99 atoms): 58 to 65 s each on 16 vCPUs (AMD EPYC, Intel Xeon).", "RPBE single point on a slab in our DFT code, with a search for lower electronic states, 2 runs (98 to 99 atoms): 30 to 34 s each on 16 vCPUs (AMD EPYC).", "rev-vdW-DF2 force constants of an adsorbate by finite differences in our DFT code (99 atoms): 80 s on 16 vCPUs (AMD EPYC)."]}